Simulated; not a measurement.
{"formula": "Ag2Cr2O7", "space_group": "P-1", "property": "band gap", "method": {"name": "HSE06, without phonons or spin–orbit coupling, but for the values that name the coupling", "program": "dft", "known_error": "We have no test on chromates, and in our tests on 35 oxides of other early transition metals with wide gaps, HSE06 lay 1.0 eV above the measured edge of absorption on average."}, "notes": ["The chromate ion also absorbs light below this gap, by an excitation within the ion, so the gap is no edge of absorption.", "HSE06's band edges were sought on its k-mesh, at points where the ground state's bands lie at or near their edges, and where its own levels pointed to a narrower gap. So a place that symmetry doesn't fix is usually taken from those bands, and is only rough.", "Coordinates of k are in the reciprocal axes of the conventional cell.", "The remaining notes are on the crystal's structure and ground state.", "A crystal with this formula and space group has been made, but this one began from another, predicted structure, and needn't have the same arrangement of atoms."], "caution": "The crystal's structure or ground state is in some doubt; see the notes after the results.", "structure": {"cell": {"a": 6.792, "b": 6.983, "c": 7.045, "alpha": 66.88, "beta": 81.02, "gamma": 81.09}, "sites": [["Ag", "2i", 0.0636, 0.2349, 0.2458], ["Ag", "2i", 0.3572, 0.4064, 0.7275], ["Cr", "2i", 0.1323, 0.729, 0.2454], ["Cr", "2i", 0.406, 0.8735, 0.8157], ["O", "2i", -0.0172, 0.6178, 0.167], ["O", "2i", 0.0124, 0.8548, 0.3854], ["O", "2i", 0.2523, 0.9105, 0.0273], ["O", "2i", 0.2826, 0.7449, 0.7323], ["O", "2i", 0.3039, 0.5548, 0.3689], ["O", "2i", 0.4403, 0.1051, 0.6521], ["O", "2i", 0.3843, 0.2617, 0.0973]], "relaxed_in": "r²SCAN", "starting_structure": "a calculated one from the Alexandria database"}, "values": {"band_gap_eV": 2.49, "gap_type": "indirect", "valence_top_at": "near k = (0, 0.59, 0.33)", "conduction_bottom_at": "near k = (−0.2, 0.23, 0.39)", "least_direct_gap_eV": 2.55, "least_direct_gap_at": "near k = (−0.1, 0.33, 0.5)", "band_gap_with_spin_orbit_eV": 2.47}, "ground_state": {"method": "r²SCAN", "program": "dft", "energy_above_hull_meV_per_atom": 0, "band_gap_eV": 1.51, "magnetic_order": "none"}, "notes_on_the_results": {"notes": ["The gap with spin–orbit coupling is HSE06's, less the 0.02 eV that the coupling takes from the gap in r²SCAN on this structure.", "The remaining notes are on the crystal's structure and ground state.", "The crystal's relaxation moved far from the starting structure."]}, "run_times": {"this_property": ["HSE06 single point with band energies (22 atoms, 36 k-points, bands at 11 k-points): 27 s on 16 vCPUs (AMD EPYC).", "r²SCAN+SOC single point with band energies (22 atoms, 36 k-points, with a search for the band edges over many further k-points): 65 s on 16 vCPUs (Intel Xeon).", "Together these used 25 vCPU-minutes.", "Of these, the runs added for a study of the band edges with spin–orbit coupling (methods run: r²SCAN+SOC) used 17 vCPU-minutes.", "A calculation may also rest on runs that weren't added for it."]}}